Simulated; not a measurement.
{"formula": "Zr2Au", "space_group": "I4/mmm", "property": "surface energy and work function", "of": {"face": "(1 0 1)", "terminations": ["Zr, with Zr at 1.01 Å beneath it as cut", "Au, with Zr at 1.08 Å beneath it as cut"]}, "method": {"name": "r²SCAN on a slab", "program": "dft", "known_error": "In our r²SCAN tests, work functions were 0.2 eV too low on average and up to 0.7 (37 faces of 16 crystals), and five elements' mean surface energies within 21% of measurement; compounds' are untested."}, "notes": ["The surface stress is rough: in our test on one face of a metal, it went from 0.8 to 1.9 N/m with the mesh and the thickness.", "The slab's two sides differ, so its energy and stress are their means, and any pair of numbers is in the order of the terminations.", "The slab is bare and stoichiometric. A learned potential (PET-OMat) chose its cut and starting positions, from which r²SCAN relaxed it, with its middle held. A reconstruction may have been missed, and no other thickness was tried.", "The values leave out spin–orbit coupling."], "caution": "Some of these results are doubtful; see the notes after them.", "values": {"mean_surface_energy_J_per_m2": 1.93, "work_function_eV": [3.56, 4.19], "mean_tensile_surface_stress_averaged_over_directions_N_per_m": 2.0, "outer_atoms_move_out_from_slab_middle_A": [{"Zr": -0.21}, {"Au": -0.14}]}, "structure": {"cell": {"a": 3.297, "c": 11.667}, "sites": [["Zr", "4e", 0, 0, 0.3402], ["Au", "2a", 0, 0, 0]], "relaxed_in": "r²SCAN", "starting_structure": "a measured one from the Crystallography Open Database", "slab": {"atoms": 15, "thickness_A": 15.9, "surface_cell": {"a": 3.3, "b": 6.28, "gamma": 105.2}}}, "ground_state": {"method": "r²SCAN", "program": "dft", "energy_above_hull_meV_per_atom": 0, "magnetic_order": "none"}, "notes_on_the_results": {"notes": ["The cut breaks 20.0 Zr–Au (2.99 Å), 20.0 Zr–Zr (3.14 to 3.30 Å) and 5.0 Au–Au (3.30 Å) bonds per nm², for the two new faces together.", "Another cut of this face, which the learned potential puts about as low or lower, wasn't calculated to the end or failed a check.", "The remaining notes are on the crystal's structure and ground state.", "Learned potentials relaxed some other structures of this formula and put them higher, and DFT didn't calculate them, so one may still be lower."]}, "run_times": {"this_property": ["The learned potential PET-OMat, first guess at the structure, which DFT may not use (3 atoms): 11 s on 4 vCPUs (AMD EPYC).", "The learned potential PET-OMat, screening and relaxations of candidate slabs, 3 runs (at most 112 atoms): from 19 s (1 face) to 2.2 min (13 faces) on 16 vCPUs, summing to 3.0 min.", "r²SCAN relaxation in a fixed cell, 5 runs (cell with vacuum): from 14 s (9 atoms, 121 k-points, 4 steps) to 81 s (15 atoms, 66 k-points, 7 steps) on 16 vCPUs (AMD EPYC), summing to 3.2 min.", "r²SCAN single point, 5 runs: from 11 s (6 atoms, 12×12×12 k-mesh) to 76 s (15 atoms, 153 k-points, cell with vacuum) on 16 vCPUs (AMD EPYC), summing to 3.4 min.", "r²SCAN single point, 5 runs: from 31 s (9 atoms, 289 k-points, cell with vacuum) to 51 s (6 atoms, 1,785 k-points) on 4 vCPUs (AMD EPYC), summing to 3.5 min.", "Together these used 2.8 vCPU-hours.", "These runs were for 5 cuts of its faces together."]}}